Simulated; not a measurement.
{"formula": "FePd2Se2", "space_group": "Ibam", "property": "dilute substitutional solute", "of": {"solute": "Si"}, "method": {"name": "r²SCAN supercell, relaxed in a fixed cell and corrected for its strain", "program": "dft", "known_error": "In pure non-magnetic metals, plain r²SCAN missed 22 measured heats of solution by 0.13 eV on average and up to 0.5, 32 changes of volume by 0.6 Å³ and up to 3.8, with transition metals' the worst, and 18 bindings with a vacancy by 0.07 eV and up to 0.2, and all three heats at saturation were 0.3 to 0.7 eV too high; no compound was checked; no magnet was checked in this functional."}, "notes": ["One atom of Si took the place of one of Se or Pd or Fe in an antiferromagnetic supercell of 60 atoms that repeats every 10.0 Å, and the atoms were relaxed in the fixed cell. Each of five unlike sites was calculated.", "The remaining notes are on the crystal's structure and ground state.", "r²SCAN can give a metal moments that are too large, or that the real one lacks, and can choose the wrong order."], "caution": "The crystal's structure or ground state is in some doubt; see the notes after the results.", "values": {"replaces": "Se", "heat_of_solution_from_its_element_eV": -0.84, "chemical_potential_of_the_replaced_atom_for_that_heat_from_its_element_eV": -0.63, "heat_of_solution_at_saturation_eV": 1.15, "change_of_volume_Å3_per_solute_atom": -1.9}, "structure": {"cell": {"a": 6.147, "b": 10.888, "c": 4.985}, "sites": [["Fe", "4a", 0, 0, 0.25], ["Pd", "8j", 0.1249, 0.3907, 0], ["Se", "8j", 0.2185, 0.1453, 0]], "relaxed_in": "r²SCAN", "starting_structure": "a calculated one from the Materials Project"}, "ground_state": {"method": "r²SCAN", "program": "dft", "energy_above_hull_meV_per_atom": 90, "magnetic_order": "antiferromagnetic"}, "notes_on_the_results": {"notes": ["Its heat of solution on Se is −0.84 eV, counted from Si (space group Fd-3m), so dissolving it gives off heat. By these energies the host lies above a mixture of other phases, and so can't grow in equilibrium. The conditions that those would set stand in for its growth, with a chemical potential, counted from the element at 0 K, of −0.63 eV for Se. The heat would be −0.53 eV on Se, 0.69 eV on Pd, 0.78 eV on Fe and 0.95 eV on Pd. At saturation the heat on Se is 1.15 eV, with chemical potentials, counted from the elements at 0 K, of −1.99 eV for Si and −0.63 eV for Se, in equilibrium with solid FeSe from the Materials Project, solid Pd₁₇Se₁₅ from the Materials Project, solid Fe₂Pd₇ (structure by analogy) and solid Pd₃Si from the Materials Project. That heat depends on how stable solid Fe₂Pd₇ really is, for which only a predicted structure was used. The higher the heat at saturation, the less dissolves. The host lies 90 meV per atom above its competing phases of other formulas, and is taken as level with them for the chemical potentials, which is a convention: setting them by the host and some of those phases could move a heat by many times that much.", "With the Si on Se, relaxing moves the nearest atoms: 2 Fe by under 0.01 Å; 4 Pd by between 0.38 Å inwards and 0.04 Å outwards. The Si ends 0.19 Å off the site, and as nearest neighbours has 5 Pd at 2.38 to 2.56 Å and 2 Fe at 2.45 Å. By the cell's stress and the host's bulk modulus, each atom of Si would shrink the crystal by 1.9 Å³, or 12% of a mean atom's volume. The Si itself has next to no moment. The cell has a net moment of 0.18 μB.", "On Se the Si would change the volume by −1.5 Å³, and has 5 Pd at 2.42 to 2.54 Å and 2 Fe at 2.47 Å. On Pd it would change the volume by +13.6 Å³, ends 0.95 Å off the site, and has 4 Pd at 2.32 to 2.47 Å, 1 Fe at 2.36 Å and 2 Se at 2.50 to 2.67 Å. On Fe it would change the volume by +5.8 Å³, ends 0.73 Å off the site, and has 2 Fe at 2.36 to 2.41 Å, 2 Pd at 2.39 Å and 2 Se at 2.48 Å. On Pd it would change the volume by +8.6 Å³, ends 0.66 Å off the site, and has 1 Se at 2.36 Å and 3 Pd at 2.39 to 2.43 Å.", "No site between the atoms was calculated. Each cell was relaxed again after the Si had been pushed 0.3 Å off its place, so that no symmetry could hold it. That gained no more than 0.02 eV. A lower form may still have been missed. Zero-point motion and the entropy of vibrations are left out.", "The remaining notes are on the crystal's structure and ground state.", "In its magnetic order, a distortion strains the crystal by up to 0.5% and shifts atoms by up to 0.06 Å, which is averaged out in the structure that is given."]}, "run_times": {"this_property": ["Choice of a supercell: 2 s on 16 vCPUs (Intel Xeon).", "r²SCAN single point, 8 runs (spin-polarised): from 2.8 min (20 atoms, 450 k-points) to 48 min (60 atoms, 150 k-points) on 16 vCPUs, summing to 2.1 h.", "r²SCAN relaxation in a fixed cell, 15 runs (60 atoms, 18 k-points, spin-polarised): from 2.6 min (7 steps) to 12 min (12 steps) on 16 vCPUs, summing to 87 min.", "Together these used 57 vCPU-hours.", "Its runs, timed or not, include those on the perfect crystal, but not any shared ones behind its elements' energies and its competing phases."]}}